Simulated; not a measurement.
{"formula": "Sn3O4", "space_group": "Pbam", "property": "dielectric response", "method": {"name": "r²SCAN perturbation theory, at 0 K", "program": "dft", "known_error": "In our tests against measurements, in r²SCAN, electronic permittivities of main-group and closed-shell compounds were typically 4% too high (65 crystals), and static ones under 20 were 4% off (85, mostly measured at room temperature)."}, "notes": ["In our tests on crystals that have gaps under 1.5 eV and no Pb or Bi, the electronic permittivity was up to 40% off.", "The indices and the reflectance, at normal incidence, hold well below the gap and above the vibrations, and the polarisability is by Clausius and Mossotti's relation. A single permittivity is a mean over directions, and the single index and the reflectance follow from the mean electronic permittivity. The principal indices are listed lowest first, and the birefringence is their spread.", "Tensors have x along a and y in the plane of a and b, and a Born tensor is that of the atom at its site's listed position, with a row for each direction of the field. An element's sites are numbered in the structure's order.", "The listed frequencies are harmonic, at Γ and transverse, with each degenerate set given once. Stability away from Γ wasn't calculated.", "The values leave out spin–orbit coupling.", "The remaining notes are on the crystal's structure and ground state.", "The gap in r²SCAN is typically 20 to 30% too narrow, by our tests."], "caution": "Some of these results are doubtful; see the notes after them.", "structure": {"cell": {"a": 7.695, "b": 9.302, "c": 3.234}, "sites": [["Sn", "2a", 0, 0, 0], ["Sn", "4h", 0.1054, 0.3164, 0.5], ["O", "4g", 0.1682, 0.1726, 0], ["O", "4h", 0.1219, 0.8959, 0.5]], "relaxed_in": "r²SCAN", "starting_structure": "a guess, made by putting other elements into another crystal's structure, and relaxing or resizing it with learned potentials"}, "values": {"static_permittivity": 15.3, "electronic_permittivity": 5.3, "ionic_permittivity": 9.96, "refractive_index": 2.3, "principal_refractive_indices": [2.095, 2.251, 2.54], "birefringence": 0.444, "reflectance_below_the_gap": 0.156, "electronic_polarisability_Å3_per_formula_unit": 16.3, "static_permittivity_tensor": [[16.6, 0, 0], [0, 16.1, 0], [0, 0, 13.1]], "electronic_permittivity_tensor": [[4.39, 0, 0], [0, 5.07, 0], [0, 0, 6.45]], "born_charges_e": [{"site": "Sn1", "mean": 4.14, "tensor": [[3.11, -0.04, 0], [0.38, 4.83, 0], [0, 0, 4.47]]}, {"site": "Sn2", "mean": 2.74, "tensor": [[2.92, 0.81, 0], [0.6, 2.51, 0], [0, 0, 2.79]]}, {"site": "O1", "mean": -2.41, "tensor": [[-1.43, -0.24, 0], [-0.1, -2.72, 0], [0, 0, -3.08]]}, {"site": "O2", "mean": -2.4, "tensor": [[-3.05, 0.33, 0], [0.49, -2.21, 0], [0, 0, -1.94]]}], "infrared_active_frequencies_cm-1": [55, 70, 123, 132, 135, 178, 202, 295, 335, 352, 400, 402, 447, 453, 460, 530, 570], "permittivity_that_each_adds": [0.37, 1.46, 0.02, 0.09, 2.45, 0.01, 0.68, 0.41, 0.88, 2.17, 0.44, 0.16, 0.04, 0.36, 0.05, 0.34, 0.03], "other_optical_frequencies_cm-1": [62, 71, 74, 76, 96, 112, 115, 135, 237, 258, 353, 360, 363, 381, 390, 397, 424, 452, 460, 544, 618, 625], "highest_polar_longitudinal_frequency_cm-1": 611}, "measured": ["Measured on Sn3O4 (monoclinic, P21/c): highest zone-centre phonon 700 cm⁻¹ (film, 295 K, Raman)."], "ground_state": {"method": "r²SCAN", "program": "dft", "energy_above_hull_meV_per_atom": 118, "magnetic_order": "none"}, "notes_on_the_results": {"notes": ["The k-mesh may be coarse for the vibrations. It wasn't refined further, since a small error in their forces would change the static permittivity by under 4%.", "The least direct gap is only 1.42 eV in r²SCAN, whose gaps are usually too narrow, so the electronic permittivity and the figures that grow with it may be too large. In our tests r²SCAN's ε∞ was 7% above measurement in GaAs, but 29% in Cu₂O, whose band edge has d states.", "Of the 9.96 that the ions add to the mean permittivity, 2.45 comes from the vibration at 135 cm⁻¹ (kinetic energy 74% Sn and 26% O), 2.17 from that at 352 cm⁻¹ (86% O and 14% Sn) and 1.46 from that at 70 cm⁻¹ (92% Sn). The lowest vibration that adds 0.1 or more is at 55 cm⁻¹ (90% Sn and 10% O), and adds 0.37. The polar vibrations' mean frequency, weighted by what each adds and taken over inverse squares, is 127 cm⁻¹.", "The lowest optical vibration's kinetic energy is 90% Sn and 10% O, and the highest one's 97% O.", "The structure's symmetry forbids piezoelectricity.", "The remaining notes are on the crystal's structure and ground state.", "Another structure of this formula, one built by analogy with a form of Pb₃O₄, in space group P4_2/mbc, lies 81 meV per atom below the crystal."]}, "run_times": {"this_property": ["r²SCAN DFPT Γ-point phonons, permittivity and Born charges with their ground state (14 atoms, 96 k-points, further k-points of its own for the field's response): 72 s on 16 vCPUs (Intel Xeon)."]}}